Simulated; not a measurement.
{"formula": "La2MgAg", "space_group": "P4/mmm", "property": "optical response and colour of a metal", "method": {"name": "r²SCAN", "program": "dft", "known_error": "In our tests on 21 metals, its reflectance near 633 nm missed the measured one by 4 percentage points in the median, but by 19 to 28 in copper, TiN and AuAl₂, and in an earlier test by 38 in VN."}, "notes": ["The spectrum is that of independent particles, without local fields or spin–orbit coupling. The free electrons' damping isn't calculated, but taken as 0.1 eV. The transitions between bands are smeared by 0.1 eV, and their lifetimes, which would smooth peaks and dips, are left out.", "A reflectance is a flat surface's at normal incidence, and the colour is that of its mirror reflection in daylight. They and ε are means over polarisations. The film is free-standing and has that mean ε, and the sunlight is AM1.5G. The sphere is far smaller than the wavelength, and a value for a range is a mean over photon energy. The dip is the lowest clear local minimum from 390 to 750 nm, and its place is only rough.", "r²SCAN puts the filled d bands of Ag too high, so any transitions from them begin too low, in a true metal by some tenths of an eV. r²SCAN misplaces the f levels of La, so the transitions from or to them are unreliable.", "The lowest plasmon is taken as the first energy at which ε₁ rises through zero with an ε₂ under 2, or under 5 if that zero is sharp. The strongest peak of energy loss can lie far higher."], "caution": "The crystal's structure or ground state is in some doubt; see the notes after the results.", "structure": {"cell": {"a": 3.919, "c": 7.679}, "sites": [["La", "2g", 0, 0, 0.2631], ["Mg", "1c", 0.5, 0.5, 0], ["Ag", "1d", 0.5, 0.5, 0.5]], "relaxed_in": "r²SCAN", "starting_structure": "a calculated one from the Alexandria database"}, "values": {"unscreened_plasma_energy_of_free_electrons_eV": 3.62, "polarisation_of_plasmon_and_onset": "none, as they are those of the mean ε", "lowest_plasmon_eV": 4.89, "interband_onset_eV": null, "width_of_clear_window_above_plasmon_eV": 0.0, "reflectance_percent": {"450 nm": 47, "550 nm": 52, "633 nm": 61, "650 nm": 62}, "permittivity_at_633_nm": {"ε1": -7.3, "ε2": 14}, "dip_in_reflectance": {"wavelength_nm": 560, "reflectance_percent": 52}, "interband_ε2": {"0.5 eV": 55, "0.75 eV": 41, "1 eV": 30, "1.25 eV": 26, "1.5 eV": 24, "2 eV": 13, "3 eV": 9.4, "5 eV": 3.9}, "plasmonic_quality_−ε1/ε2_at_633_nm": 0.52, "colour_CIELAB": {"L*": 79, "a*": 0, "b*": 4, "C*": 4}, "sunlight_absorbed_by_an_opaque_piece_percent": 40, "daylight_through_a_10_nm_film_percent": 31, "width_of_hyperbolic_range_eV": 0.0, "absorption_of_a_small_sphere_in_water_um2_per_um3": {"400 to 700 nm": 23, "700 to 1350 nm": 5.7}, "mean_interband_ε2_from_800_to_2500_nm": 34}, "ground_state": {"method": "r²SCAN", "program": "dft", "energy_above_hull_meV_per_atom": 19, "magnetic_order": "none"}, "notes_on_the_results": {"notes": ["The free electrons' plasma energy is 3.62 eV (3.6 across c and 3.7 along c). With the transitions between bands, the lowest plasmon lies at 4.89 eV, where the mean ε₁ rises through zero and ε₂, with the free electrons' part, is 3.4. With such a loss a zero counts only if its width is under a fifth of its energy, and this one's width is 0.78 eV. By axis, the lowest plasmons are: 4.92 eV across c and none under 8 eV (a zero at 4.83 eV is too damped) along c.", "Up to 8 eV, the mean ε₂ of the transitions between bands has a local peak of 6.2 at 5.3 eV. It is already over 1 at 0.3 eV, the lowest energy that is looked at, so no onset is given. It is over 1 at the plasmon, so no clear window, in which it would stay under 1, opens there.", "Between 0.5 and 5 eV, a small sphere of it in water absorbs with its most prominent peak at 4.68 eV, where its cross-section for each volume is 99 μm² per μm³ and ε is −1.5 + 3.7i for the polarisation that absorbs most. The sphere's plasmon needs ε₁ near −3.5 and a small ε₂.", "From 5.13 eV to 5.30 eV, ε₁ is negative for one polarisation and positive for another, and that is the widest of several such stretches. But to count as hyperbolic it has to be larger in size than ε₂ in both, and no such range is 0.05 eV wide. Within that stretch it comes nearest at 5.20 eV, where ε is 1.1 + 6.1i across c and −1.1 + 6.7i along c.", "The remaining notes are on the crystal's structure and ground state.", "Learned potentials relaxed some other structures of this formula and put them higher, and DFT didn't calculate them, so one may still be lower."]}, "run_times": {"this_property": ["r²SCAN single point with independent-particle optics (4 atoms, 486 k-points, 84 bands, k·p interpolation between the k-points): 57 s on 4 vCPUs (AMD EPYC)."]}}